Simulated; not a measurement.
{"formula": "La4Si2O7S3", "space_group": "I4_1/amd", "property": "dielectric response", "method": {"name": "r²SCAN perturbation theory, at 0 K", "program": "dft", "known_error": "In our tests against measurements, in r²SCAN, electronic permittivities of main-group and closed-shell compounds were typically 4% too high (65 crystals), and static ones under 20 were 4% off (85, mostly measured at room temperature)."}, "notes": ["The indices and the reflectance, at normal incidence, hold well below the gap and above the vibrations, and the polarisability is by Clausius and Mossotti's relation. A single permittivity is a mean over directions, and the single index and the reflectance follow from the mean electronic permittivity. The principal indices are listed lowest first, and the birefringence is their spread.", "Tensors have x along a and y in the plane of a and b, and a Born tensor is that of the atom at its site's listed position, with a row for each direction of the field. An element's sites are numbered in the structure's order.", "The listed frequencies are harmonic, at Γ and transverse, with each degenerate set given once. Stability away from Γ wasn't calculated.", "The remaining notes are on the crystal's structure and ground state.", "The gap in r²SCAN is typically 20 to 30% too narrow, by our tests."], "structure": {"origin_choice": 2, "cell": {"a": 12.159, "c": 14.443}, "sites": [["La", "16g", 0.1709, 0.4209, 0.875], ["La", "16h", 0, 0.0124, 0.3424], ["Si", "16h", 0, 0.1266, 0.0977], ["O", "8e", 0, 0.25, 0.1435], ["O", "16h", 0, 0.0264, 0.1742], ["O", "32i", 0.1164, 0.11, 0.044], ["S", "4a", 0, 0.75, 0.125], ["S", "4b", 0, 0.25, 0.375], ["S", "16f", 0.3506, 0, 0]], "relaxed_in": "r²SCAN", "starting_structure": "a measured one from the Crystallography Open Database"}, "values": {"static_permittivity": 18.0, "electronic_permittivity": 4.76, "ionic_permittivity": 13.3, "refractive_index": 2.18, "principal_refractive_indices": [2.169, 2.188, 2.188], "birefringence": 0.019, "reflectance_below_the_gap": 0.138, "electronic_polarisability_Å3_per_formula_unit": 35.4, "static_permittivity_tensor": [[18.4, 0, 0], [0, 18.4, 0], [0, 0, 17.3]], "electronic_permittivity_tensor": [[4.79, 0, 0], [0, 4.79, 0], [0, 0, 4.71]], "born_charges_e": [{"site": "La1", "mean": 4.17, "tensor": [[4.15, 0.32, 0.25], [0.32, 4.15, -0.25], [0.26, -0.26, 4.19]]}, {"site": "La2", "mean": 4.18, "tensor": [[4.04, 0, 0], [0, 3.95, 0.14], [0, 0.12, 4.56]]}, {"site": "Si", "mean": 3.46, "tensor": [[3.96, 0, 0], [0, 3.4, -0.23], [0, -0.58, 3.01]]}, {"site": "O1", "mean": -2.02, "tensor": [[-1.73, 0, 0], [0, -2.94, 0], [0, 0, -1.38]]}, {"site": "O2", "mean": -2.4, "tensor": [[-2.44, 0, 0], [0, -2.03, 0.18], [0, 0.32, -2.73]]}, {"site": "O3", "mean": -2.33, "tensor": [[-2.66, -0.04, 0.25], [0.06, -1.99, 0.01], [0.21, 0, -2.34]]}, {"site": "S1", "mean": -2.48, "tensor": [[-3.07, 0, 0], [0, -3.07, 0], [0, 0, -1.29]]}, {"site": "S2", "mean": -2.53, "tensor": [[-3.29, 0, 0], [0, -3.29, 0], [0, 0, -0.99]]}, {"site": "S3", "mean": -2.48, "tensor": [[-2.59, 0, 0], [0, -1.78, -0.34], [0, -0.29, -3.08]]}], "infrared_active_frequencies_cm-1": [70, 84, 87, 97, 106, 115, 124, 132, 140, 148, 152, 160, 169, 188, 191, 214, 217, 221, 238, 241, 244, 250, 282, 306, 327, 329, 403, 430, 445, 485, 514, 525, 700, 835, 836, 842, 912, 953, 1008], "permittivity_that_each_adds": [0.16, 0.33, 1.13, 0.31, 2.23, 0.22, 0.09, 0.97, 0.67, 0.15, 0.27, 0.03, 0.17, 1.37, 1.86, 0.49, 0.1, 0.23, 0.0, 0.05, 0.58, 0.75, 0.07, 0.03, 0.02, 0.0, 0.16, 0.0, 0.04, 0.22, 0.02, 0.09, 0.02, 0.15, 0.02, 0.05, 0.0, 0.17, 0.04], "other_optical_frequencies_cm-1": [38, 39, 81, 84, 86, 88, 90, 91, 96, 98, 98, 106, 108, 108, 108, 111, 120, 121, 128, 133, 137, 139, 144, 149, 150, 151, 152, 153, 157, 163, 174, 174, 180, 184, 191, 195, 195, 196, 201, 207, 213, 220, 226, 231, 240, 243, 245, 249, 254, 256, 258, 263, 263, 267, 273, 273, 274, 277, 277, 284, 287, 294, 335, 337, 338, 341, 345, 360, 366, 393, 412, 423, 430, 434, 448, 492, 501, 512, 516, 521, 521, 527, 536, 547, 701, 709, 717, 838, 841, 845, 864, 879, 912, 913, 915, 924, 928, 933, 936, 955, 1012], "highest_polar_longitudinal_frequency_cm-1": 1020}, "ground_state": {"method": "r²SCAN", "program": "dft", "energy_above_hull_meV_per_atom": 0, "magnetic_order": "none"}, "notes_on_the_results": {"notes": ["Of the 13.3 that the ions add to the mean permittivity, 2.23 comes from the vibration at 106 cm⁻¹ (kinetic energy 70% La and 22% S), 1.86 from that at 191 cm⁻¹ (45% La, 35% O and 11% Si) and 1.37 from that at 188 cm⁻¹ (42% La, 23% O, 19% S and 16% Si). The lowest vibration that adds 0.1 or more is at 70 cm⁻¹ (77% La and 18% S), and adds 0.16. The polar vibrations' mean frequency, weighted by what each adds and taken over inverse squares, is 135 cm⁻¹.", "The lowest optical vibration's kinetic energy is 52% La and 42% S, and the highest one's 78% O and 22% Si.", "The structure's symmetry forbids piezoelectricity."]}, "run_times": {"this_property": ["r²SCAN DFPT Γ-point phonons, permittivity and Born charges with their ground state (64 atoms, 16 k-points, further k-points of its own for the field's response): 5.3 min on 16 vCPUs (AMD EPYC)."]}}